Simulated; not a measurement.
{"formula": "CaSb3", "space_group": "C2/m", "property": "optical response and colour of a metal", "method": {"name": "r²SCAN+rVV10", "program": "dft", "known_error": "In our tests on 21 metals, its reflectance near 633 nm missed the measured one by 4 percentage points in the median, but by 19 to 28 in copper, TiN and AuAl₂, and in an earlier test by 38 in VN."}, "notes": ["The spectrum is that of independent particles, without local fields or spin–orbit coupling. The free electrons' damping isn't calculated, but taken as 0.1 eV. The transitions between bands are smeared by 0.1 eV, and their lifetimes, which would smooth peaks and dips, are left out.", "A reflectance is a flat surface's at normal incidence, and the colour is that of its mirror reflection in daylight. They and ε are means over polarisations. The film is free-standing and has that mean ε, and the sunlight is AM1.5G. The sphere is far smaller than the wavelength, and a value for a range is a mean over photon energy.", "The lowest plasmon is taken as the first energy at which ε₁ rises through zero with an ε₂ under 2, or under 5 if that zero is sharp. The strongest peak of energy loss can lie far higher. Over 8 eV ε₁ often grazes zero, so the plasmon can be many eV wide, and another zero could have counted. Its energy hasn't been tested against measurement."], "structure": {"cell": {"a": 9.773, "b": 8.363, "c": 6.271, "beta": 111.25}, "sites": [["Ca", "4i", 0.1613, 0, 0.3149], ["Sb", "4i", 0.4705, 0, 0.7605], ["Sb", "8j", 0.1381, 0.2178, 0.7802]], "relaxed_in": "r²SCAN+rVV10", "starting_structure": "a guess, made by putting other elements into another crystal's structure, and relaxing or resizing it with learned potentials"}, "values": {"unscreened_plasma_energy_of_free_electrons_eV": 2.5, "least_unscreened_plasma_energy_over_polarisations_eV": 1.43, "polarisation_of_plasmon_and_onset": "in the direction in which the crystal conducts best", "lowest_plasmon_eV": 14.32, "interband_onset_eV": null, "reflectance_percent": {"450 nm": 55, "550 nm": 55, "633 nm": 53, "650 nm": 52}, "permittivity_at_633_nm": {"ε1": 16, "ε2": 26}, "interband_ε2": {"0.5 eV": 10, "0.75 eV": 12, "1 eV": 10, "1.25 eV": 17, "1.5 eV": 21, "2 eV": 27, "3 eV": 19, "5 eV": 7.9}, "colour_CIELAB": {"L*": 79, "a*": -2, "b*": -1, "C*": 2}, "sunlight_absorbed_by_an_opaque_piece_percent": 49, "daylight_through_a_10_nm_film_percent": 15, "width_of_hyperbolic_range_eV": 0.04, "absorption_of_a_small_sphere_in_water_um2_per_um3": {"400 to 700 nm": 9.8, "700 to 1350 nm": 2.8}, "mean_interband_ε2_from_800_to_2500_nm": 14}, "ground_state": {"method": "r²SCAN+rVV10", "program": "dft", "energy_above_hull_meV_per_atom": 31, "magnetic_order": "none"}, "notes_on_the_results": {"notes": ["The free electrons' plasma energy is 2.50 eV (3.0 along b, 2.7 at 52° from c and 1.4 at 31° from a). The plasmon is given for light polarised in the direction in which the crystal conducts best. That polarisation's ε₁ first rises through zero at 0.57 eV, but with an ε₂ of 16 that is too damped to count as a plasmon. The lowest zero that is sharp, or has little loss, is the plasmon at 14.32 eV.", "Up to 8 eV, the mean ε₂ of the transitions between bands has a local peak of 28 at 2.2 eV. For light polarised in the direction in which the crystal conducts best, the ε₂ of the transitions between bands is already over 1 at 0.3 eV, the lowest energy that is looked at, so no onset is given. A clear window, in which it stays under 1 just above the plasmon, is looked for only where the plasmon lies under 5 eV.", "At 633 nm, by axis, ε is 12 + 27i nearly perpendicular to the bc plane, 13 + 25i at 6° from c and 21 + 26i along b. Depending on the polarisation, the reflectance runs from 46 to 59%, a contrast of 12 points by the unrounded values.", "The absorption of a small sphere of it in water has no strong, clear peak between 0.5 and 5 eV, but rises to 67 μm² per μm³ by 5 eV. The sphere's plasmon needs ε₁ near −3.5 and a small ε₂.", "From 2.25 eV to 3.97 eV, ε₁ is negative for one polarisation and positive for another, and that is the widest of several such stretches. But to count as hyperbolic it has to be larger in size than ε₂ in both, and no such range is 0.05 eV wide. Within that stretch it comes nearest at 2.78 eV, where ε is −5.5 + 21i at 45° from c and 4.3 + 16i at 23° from a.", "The remaining notes are on the crystal's structure and ground state.", "Another structure of this formula, one built by analogy with a form of CaAs₃, in space group P-1, lies 16 meV per atom below the crystal."]}, "run_times": {"this_property": ["r²SCAN+rVV10 single point with independent-particle optics (8 atoms, 288 k-points, 144-point k-mesh for the optics, 131 bands, k·p interpolation between the k-points): 44 s on 16 vCPUs (AMD EPYC)."]}}